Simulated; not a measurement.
{"formula": "Mg2Ge", "space_group": "Fm-3m", "property": "a calculation that gave no result", "of": "the cohesive energy", "method": {"name": "diffusion Monte Carlo on cohesion, starting from the crystal as relaxed in r²SCAN", "program": "Quantum ESPRESSO 7.5", "in_general": "Fixed-node diffusion Monte Carlo on LDA's orbitals with ccECP pseudopotentials, extrapolated from two supercells and two time steps, without vibrations or spin–orbit coupling. In our tests this set-up missed twelve simple crystals' measurements without zero-point energy (Goldzak et al., 2022) by 0.05 eV per atom on average and 0.12 at most. r²SCAN's average was 0.06. This set-up missed some compounds of Ti or later groups' metals by up to 0.8. Quantum ESPRESSO gives the crystal's orbitals and size corrections, and QMCPACK its energy. The free atoms are QMCPACK's on PySCF's orbitals, or PySCF's alone for H, Li, Be, Na and Mg. Our own scripts extrapolate the energies."}, "notes": ["Its times may leave out other runs that it had begun."], "structure": {"cell": {"a": 6.367}, "sites": [["Mg", "8c", 0.25, 0.25, 0.25], ["Ge", "4a", 0, 0, 0]], "relaxed_in": "r²SCAN", "starting_structure": "a measured one from the Crystallography Open Database"}, "notes_on_the_results": {"notes": ["The calculation failed on Mg₂Ge in Fm-3m. It has almost no gap in LDA, whose orbitals this tool takes, and the tool is set up only for a clear one."]}, "run_times": {"this_calculation": ["Quantum ESPRESSO, LDA ground states without and with the KZK finite-size correction (3 atoms, 6×6×6 k-mesh, 100 Ry cutoff): 7 s on 16 vCPUs (AMD EPYC)."]}}